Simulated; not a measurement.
{"formula": "BiTeSe", "space_group": "C2/m", "property": "lattice thermal conductivity", "of": {"temperature_K": 600}, "method": {"name": "the phonons' Boltzmann equation with three-phonon, four-phonon and isotope scattering, and wave-like tunnelling between branches, on forces from r²SCAN+rVV10", "program": "The DFT code, phono3py 4.13 and FourPhonon 1.3, with our own scripts for the force constants", "known_error": "In our test of r²SCAN+rVV10 near 300 K on 14 crystals of layers or chains, and none of molecules, it was typically a factor of 1.4 from the measured value, and mostly too high."}, "notes": ["Te and Se are ordered here on sites with like surroundings, over which a real sample may mix them at random. The conductivity is the ordered model's. Scattering by disorder is left out, so the disordered alloy's may be several times lower, above all where it mixes unlike masses.", "The conductivity is a mean over directions, for the perfect lattice as it is at 0 K, whether or not that survives to this temperature.", "The force constants were fitted to the forces in 244 randomly displaced supercells, with Born charges found by perturbation theory with r²SCAN.", "Across weak bonds the value is the least sure: in three layered crystals, other random supercells moved it by 11 to 24%, and the ratio of the best direction to the worst by up to 37%.", "The strongest bonds set the cubic forces' share, which says little of a loosely held atom.", "The carriers' medians are weighted by the heat that each mode carries, and that of the free path needn't be the product of the other two. These medians follow whichever modes still carry the heat, so more scattering can raise them.", "The carriers' speed along a direction is only its part that way, and the figures that name no direction are of the mean.", "Branches are counted from the lowest at each wavevector.", "The phonons' mesh has 2,142 wavevectors, and a listed mode's share of the heat is that of all its equivalent wavevectors together. The modes nearest Γ also stand for the longer waves that the mesh misses, so their shares, and those of the lowest frequencies, depend on the mesh. The four-phonon rates are sampled at random, so the lifetime and share of a mode that is scattered mostly that way can be far off.", "Tunnelling between branches is in the conductivity, and is left out of the shares of the heat and of the medians.", "Wavevectors q are in the reciprocal axes of the conventional cell.", "The vibrations are calculated without spin–orbit coupling, which can shift them with such heavy atoms.", "The remaining notes are on the crystal's structure and ground state.", "The ground state's two gaps alone don't show whether spin–orbit coupling has inverted the bands.", "Without spin–orbit coupling, the gap in r²SCAN+rVV10 of a compound of Pb, Bi or Po can be far wider than the real one, as it is in PbTe and Bi₂Te₃.", "With spin–orbit coupling a gap in r²SCAN+rVV10 is usually too narrow, unless the bands are inverted, so it needn't be nearer the real one than the gap without."], "caution": "Some of these results are doubtful; see the notes after them.", "values": {"conductivity_W_per_m_K": 0.79, "conductivity_by_axis_W_per_m_K": {"a": 0.56, "b": 1.2, "c": 0.62}, "principal_conductivities_W_per_m_K": [0.56, 0.65, 1.2], "isotopically_pure_conductivity_W_per_m_K": 0.8, "conductivity_in_100_nm_grains_W_per_m_K": 0.64, "conductivity_by_axis_within_one_100_nm_grain_W_per_m_K": {"a": 0.46, "b": 1.0, "c": 0.46}, "frequency_below_which_heat_is_carried_in_100_nm_grains_cm-1": {"50%": 28, "90%": 68}, "percent_of_heat_by_the_lowest_three_branches_in_100_nm_grains": 74, "lattice_thermal_diffusivity_mm2_per_s": 0.6, "isochoric_heat_capacity_MJ_per_m3_K": 1.33, "heat_carriers": {"median_free_path_nm": 13, "median_speed_km_per_s": 1.4, "median_lifetime_ps": 8.4, "percent_of_heat_capacity_that_carries_half_the_heat": 1.1}, "heat_carriers_along_the_best_direction": {"median_speed_km_per_s": 1.2, "median_lifetime_ps": 6.5, "percent_of_heat_capacity_that_carries_half_the_heat": 1.4}, "heat_carriers_along_the_worst_direction": {"median_speed_km_per_s": 1.1, "median_lifetime_ps": 8.8, "percent_of_heat_capacity_that_carries_half_the_heat": 0.35}, "frequency_below_which_heat_is_carried_cm-1": {"50%": 25, "90%": 61}, "percent_of_heat_by_frequency_cm-1": {"0 to 10": 11, "10 to 20": 30, "20 to 30": 21, "30 to 40": 14, "40 to 50": 10, "50 to 60": 4, "60 to 70": 3, "70 to 80": 1, "80 to 90": 2, "over 90": 5}, "percent_of_heat_by_branch": {"1": 22, "2": 29, "3": 28, "4": 6, "5": 4, "6": 3, "7 to 18": 8}, "modes_that_carry_the_most_heat": [{"branch": 3, "at": "q = (0, 1/17, 0)", "equivalent_wavevectors": 2, "frequency_cm-1": 13, "speed_km_per_s": 2.8, "lifetime_ps": 66, "percent_of_heat": 2.9}, {"branch": 3, "at": "q = (0, 0, 1/9)", "equivalent_wavevectors": 2, "frequency_cm-1": 13, "speed_km_per_s": 2.6, "lifetime_ps": 61, "percent_of_heat": 2.3}, {"branch": 2, "at": "q = (1/7, 0, −1/9)", "equivalent_wavevectors": 2, "frequency_cm-1": 6, "speed_km_per_s": 1.9, "lifetime_ps": 96, "percent_of_heat": 1.9}, {"branch": 2, "at": "q = (1/7, 0, 0)", "equivalent_wavevectors": 2, "frequency_cm-1": 9, "speed_km_per_s": 2.1, "lifetime_ps": 64, "percent_of_heat": 1.5}, {"branch": 3, "at": "q = (1/7, 0, −1/9)", "equivalent_wavevectors": 2, "frequency_cm-1": 14, "speed_km_per_s": 2.9, "lifetime_ps": 33, "percent_of_heat": 1.5}, {"branch": 2, "at": "q = (1/7, 1/17, 0)", "equivalent_wavevectors": 4, "frequency_cm-1": 12, "speed_km_per_s": 2.3, "lifetime_ps": 28, "percent_of_heat": 1.4}, {"branch": 3, "at": "q = (1/7, 1/17, 0)", "equivalent_wavevectors": 4, "frequency_cm-1": 18, "speed_km_per_s": 2.8, "lifetime_ps": 19, "percent_of_heat": 1.4}, {"branch": 3, "at": "q = (1/7, 0, 0)", "equivalent_wavevectors": 2, "frequency_cm-1": 12, "speed_km_per_s": 2.6, "lifetime_ps": 34, "percent_of_heat": 1.3}], "heat_capacity_weighted_anharmonic_linewidth_percent_of_frequency": 6.1, "cubic_forces_at_classical_thermal_displacements_percent_of_harmonic": 28, "four_phonon_percent_of_heat_carrying_phonons_scattering": 17, "tunnelling_percent_of_conductivity": 11}, "structure": {"cell": {"a": 11.314, "b": 4.32, "c": 9.125, "beta": 123.33}, "sites": [["Bi", "4i", 0.2113, 0, 0.1636], ["Te", "4i", 0.1356, 0, 0.5383], ["Se", "4i", 0.4224, 0, 0.111]], "relaxed_in": "r²SCAN+rVV10", "starting_structure": "a calculated one from the Alexandria database"}, "ground_state": {"method": "r²SCAN+rVV10", "program": "dft", "energy_above_hull_meV_per_atom": 43, "magnetic_order": "none"}, "notes_on_the_results": {"notes": ["The direction of the lowest principal value lies 3° from a.", "The conductivity would be 20% higher without four-phonon scattering, and 2% lower in the relaxation-time approximation.", "Our own correction for the longest sound waves, which phono3py's mesh samples poorly, gives 9% of the conductivity.", "The grains' walls are taken to scatter every phonon. The conductivity in grains includes 0.09 W/(m K) of tunnelling, which was calculated again with the walls' scattering added to the modes' widths. The values by axis within one grain include tunnelling.", "Tunnelling isn't calculated again for the mean values without four-phonon scattering and with one isotope of each element, but is held at 0.09 W/(m K).", "By the fitted force constants, the lowest optical mode at Γ is 38 cm⁻¹, moving the atoms mostly along b, with 84% of its kinetic energy on Bi and 16% on Te; and the lowest mode of the waves that double the cell, at q = (1, 0, 1/2), is 17 cm⁻¹, moving the atoms mostly along b, with 64% of its kinetic energy on Bi, 24% on Te and 12% on Se. Under 40 cm⁻¹ the fit can be off by tens of cm⁻¹, and can hide a weak instability. A mode can be low because its atoms are heavy, so these shares needn't show which atom is held most loosely.", "At 600 K its phonons are strongly damped. Heat then also shifts their frequencies, which is left out, and can change the value by a third or more.", "A separate calculation of its harmonic spectrum, by frozen waves, found no imaginary mode at its own wavevectors."]}, "run_times": {"this_property": ["Drawing of randomly displaced supercells: 2 s on 4 vCPUs (AMD EPYC).", "r²SCAN+rVV10 single point, 248 runs: from 9 s (18 atoms, 24 k-points) to 59 s (30 atoms, 4×4×4 k-mesh) on 16 vCPUs (AMD EPYC), summing to 75 min.", "r²SCAN DFPT permittivity and Born charges with their ground state (6 atoms, 240 k-points, 525-point k-mesh for the density and further k-points of its own for the field's response): 3.2 min on 16 vCPUs (AMD EPYC).", "phono3py and FourPhonon, phonon Boltzmann transport with three-phonon scattering and randomly sampled four-phonon processes, after a fit of force constants to given forces (6 atoms, 2,142 three-phonon q-points): 6.4 min on 16 vCPUs (AMD EPYC).", "Together these used 22 vCPU-hours."]}}